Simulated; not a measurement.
{"formula": "ZrGeTeSe3", "space_group": "Cmc2_1", "property": "effective masses", "method": {"name": "r²SCAN+rVV10 without spin–orbit coupling or phonons, as the bare bands' conductivity masses, averaged over each edge's carriers at 300 K", "program": "The DFT code and BoltzTraP2 26.3.1", "known_error": "In our tests against HSE06 with spin–orbit coupling, r²SCAN's mean masses were 8% off for the electrons of 12 semiconductors and 13% off for the holes of nine, which were mostly too light."}, "notes": ["The layers lie in the ac plane.", "A carrier's mass is the harmonic mean over directions.", "The distance to the next band is the least at one k-point, among the states within 0.1 eV of the edge.", "Spin–orbit coupling on its heavy atoms can change the masses markedly.", "Coordinates of k are in the reciprocal axes of the conventional cell.", "The remaining notes are on the crystal's structure and ground state.", "Without spin–orbit coupling, a narrow gap in r²SCAN+rVV10 of a compound of Sb, Te, Hg or Tl can be too wide as well as too narrow."], "structure": {"cell": {"a": 3.809, "b": 15.525, "c": 10.478}, "sites": [["Zr", "4a", 0, 0.1543, 0], ["Ge", "4a", 0, 0.2779, 0.2011], ["Te", "4a", 0, 0.4029, 0.6996], ["Se", "4a", 0, 0.1207, 0.7329], ["Se", "4a", 0, 0.2275, 0.4256], ["Se", "4a", 0, 0.4737, 0.4807]], "relaxed_in": "r²SCAN+rVV10", "starting_structure": "a calculated one from the Open Quantum Materials Database"}, "values": {"electron_mass_mₑ": 0.52, "electron_masses_by_direction_mₑ": {"along a": 0.39, "along c": 0.47, "along b": 0.92}, "electron_mass_within_layers_mₑ": 0.43, "electron_density_of_states_mass_mₑ": 0.89, "effective_density_of_conduction_states_at_300_K_per_cm3": 2.1e+19, "conduction_bottom_at": "near k = (0, 0, 0.48)", "distance_to_the_next_conduction_band_eV": 0.0, "hole_mass_mₑ": 0.51, "hole_masses_by_direction_mₑ": {"along c": 0.31, "along b": 0.59, "along a": 1.1}, "hole_mass_within_layers_mₑ": 0.48, "hole_density_of_states_mass_mₑ": 0.69, "effective_density_of_valence_states_at_300_K_per_cm3": 1.4e+19, "valence_top_at": "zone-boundary point k = (0, 1, 0)", "distance_to_the_next_valence_band_eV": 0.48}, "ground_state": {"method": "r²SCAN+rVV10", "program": "dft", "energy_above_hull_meV_per_atom": 15, "magnetic_order": "none"}, "run_times": {"this_property": ["r²SCAN+rVV10 single point with band energies, 6 runs (12 atoms, 80 k-points): from 20 s (bands at 48 k-points) to 45 s (bands at 320 k-points) on 16 vCPUs (AMD EPYC), summing to 3.3 min.", "r²SCAN+rVV10 single point with band energies (12 atoms, 80 k-points, bands at 1 k-point): 21 s on 4 vCPUs (AMD EPYC).", "BoltzTraP2, band interpolation and Boltzmann transport (12 atoms, 4 bands, 594 irreducible k-points): 19 s on 4 vCPUs (AMD EPYC).", "Together these used 55 vCPU-minutes."]}}